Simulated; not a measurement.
{"material": "amorphous Ca₀.₈Si₀.₂O₁.₀₃N₀.₁₁ on 4H-SiC", "family": "amorphous insulators on GaN and silicon carbide", "design": {"channel": "4H-SiC", "host": "Ca", "guest": "Si", "share": 0.2, "nitrogen": 0.1}, "what": "one periodic stack of amorphous Ca₀.₈Si₀.₂O₁.₀₃N₀.₁₁ and 4H-SiC(0001), with two interfaces", "formula": "Ca40C120H24N6O63Si130", "method": "Quenched from the melt with the learned potential PET-MAD, and partly relaxed in r²SCAN with the channel's inner planes held. The barriers use this stack's line-up, HSE06 edges for the channel, and dielectric-dependent PBE0 edges for the vibrating glass. The channel is two mirrored halves, whose backs are capped with hydrogen and face each other across a gap.", "check_against_measurements": {"summary": "Barriers for holes were compared with 18 photoemission values from three groups, mostly of simple oxides on GaN. A change of insulator within one group's values was 0.63 eV off, against 1.03 eV for predicting no change, but among the metal oxides alone it was hardly better than predicting no change. Barriers for electrons failed the same check (1.6 eV off, no better than no change), and oxynitrides, the interface's own dipole and the other properties are unchecked.", "properties": {"barrier for holes": {"bar": "missed, with an error in a change of 0.63 eV, where 0.5 was allowed and predicting no change gives 1.03", "least_change_taken_as_resolved": "0.65 eV"}}, "failed": {"barrier for electrons": "an error in a change of 1.63 eV, against a bar of 0.50 and 1.60 for predicting no change"}}, "caveats": ["By our own rule, a cell is partly crystallised if its cations' strongest Bragg peak is over half a perfect crystal's. Glassy ones have 0.15 to 0.4 of it, and some lie between.", "The hybrid's gaps of these glasses can miss those of real films by about 2 eV either way. Silica's is 9.9 eV against a measured 8.9 (Afanas'ev and Stesmans, 2000), and MgO's barriers on GaN are 2.3 eV for holes and 0.1 for electrons, against a measured 1.2 and 2.8 (Supardan and colleagues, 2019)."], "caution": "Some of these results are doubtful; see the notes after them.", "quench_ps": 13.8, "partly_crystallised": false, "strongest_bragg_peak_of_the_cations": 0.21, "barriers_ev": {"electrons": 0.668, "holes": 0.63}, "r2scan_gap_at_one_k_point_ev": 1.026, "largest_force_left_ev_angstrom": 0.245, "structure_from_learned_potential": {"lattice_angstrom": [[9.228, 5.328, 0.0], [-9.228, 5.328, 0.0], [0.0, 0.0, 49.434]], "sites_fractional": [["Si", 0.0022, 0.5044, 0.5535], ["Si", 0.1687, 0.8358, 0.5543], ["Si", 0.0045, 0.0046, 0.5559], ["Si", 0.1703, 0.3339, 0.5559], ["Si", 0.3319, 0.6624, 0.5541], ["Si", 0.3394, 0.1714, 0.5552], ["Si", 0.5031, 0.5038, 0.5568], ["Si", 0.6721, 0.8393, 0.5548], ["Si", 0.4886, 0.9911, 0.5542], ["Si", 0.6685, 0.3386, 0.5554], ["Si", 0.8401, 0.6709, 0.554], ["Si", 0.8276, 0.1631, 0.5542], ["C", 0.1675, 0.6683, 0.541], ["C", 0.3315, 0.0009, 0.5413], ["C", 0.17, 0.1689, 0.5423], ["C", 0.3354, 0.4982, 0.5419], ["C", 0.5019, 0.8325, 0.5419], ["C", 0.5043, 0.3392, 0.5421], ["C", 0.6708, 0.6708, 0.5436], ["C", 0.8357, 0.0028, 0.5417], ["C", 0.661, 0.1644, 0.5431], ["C", 0.8353, 0.5022, 0.5414], ["C", 0.0029, 0.8368, 0.5418], ["C", 0.9984, 0.3328, 0.5436], ["Si", 0.1666, 0.667, 0.5032], ["Si", 0.3326, 0.0001, 0.5033], ["Si", 0.1675, 0.1672, 0.5041], ["Si", 0.3339, 0.4989, 0.5039], ["Si", 0.5006, 0.8332, 0.5036], ["Si", 0.5004, 0.3347, 0.504], ["Si", 0.667, 0.6671, 0.5041], ["Si", 0.8337, 0.0004, 0.5035], ["Si", 0.665, 0.166, 0.5039], ["Si", 0.8335, 0.5005, 0.5033], ["Si", 0.0008, 0.8342, 0.5036], ["Si", 0.9999, 0.3331, 0.504], ["C", 0.1667, 0.5, 0.4908], ["C", 0.3333, 0.8333, 0.4908], ["C", 0.1667, 1.0, 0.4908], ["C", 0.3333, 0.3333, 0.4908], ["C", 0.5, 0.6667, 0.4908], ["C", 0.5, 0.1667, 0.4908], ["C", 0.6667, 0.5, 0.4908], ["C", 0.8333, 0.8333, 0.4908], ["C", 0.6667, 1.0, 0.4908], ["C", 0.8333, 0.3333, 0.4908], ["C", 0.0, 0.6667, 0.4908], ["C", 0.0, 0.1667, 0.4908], ["Si", 0.1667, 0.5, 0.4525], ["Si", 0.3333, 0.8333, 0.4525], ["Si", 0.1667, 1.0, 0.4525], ["Si", 0.3333, 0.3333, 0.4525], ["Si", 0.5, 0.6667, 0.4525], ["Si", 0.5, 0.1667, 0.4525], ["Si", 0.6667, 0.5, 0.4525], ["Si", 0.8333, 0.8333, 0.4525], ["Si", 0.6667, 1.0, 0.4525], ["Si", 0.8333, 0.3333, 0.4525], ["Si", 0.0, 0.6667, 0.4525], ["Si", 0.0, 0.1667, 0.4525], ["C", 0.1667, 0.6667, 0.4397], ["C", 0.3333, 0.0, 0.4397], ["C", 0.1667, 0.1667, 0.4397], ["C", 0.3333, 0.5, 0.4397], ["C", 0.5, 0.8333, 0.4397], ["C", 0.5, 0.3333, 0.4397], ["C", 0.6667, 0.6667, 0.4397], ["C", 0.8333, 0.0, 0.4397], ["C", 0.6667, 0.1667, 0.4397], ["C", 0.8333, 0.5, 0.4397], ["C", 0.0, 0.8333, 0.4397], ["C", 0.0, 0.3333, 0.4397], ["Si", 0.1667, 0.6667, 0.4015], ["Si", 0.3333, 0.0, 0.4015], ["Si", 0.1667, 0.1667, 0.4015], ["Si", 0.3333, 0.5, 0.4015], ["Si", 0.5, 0.8333, 0.4015], ["Si", 0.5, 0.3333, 0.4015], ["Si", 0.6667, 0.6667, 0.4015], ["Si", 0.8333, 0.0, 0.4015], ["Si", 0.6667, 0.1667, 0.4015], ["Si", 0.8333, 0.5, 0.4015], ["Si", 0.0, 0.8333, 0.4015], ["Si", 0.0, 0.3333, 0.4015], ["C", 1.0, 0.5, 0.3889], ["C", 0.1667, 0.8333, 0.3889], ["C", 0.0, 0.0, 0.3889], ["C", 0.1667, 0.3333, 0.3889], ["C", 0.3333, 0.6667, 0.3889], ["C", 0.3333, 0.1667, 0.3889], ["C", 0.5, 0.5, 0.3889], ["C", 0.6667, 0.8333, 0.3889], ["C", 0.5, 1.0, 0.3889], ["C", 0.6667, 0.3333, 0.3889], ["C", 0.8333, 0.6667, 0.3889], ["C", 0.8333, 0.1667, 0.3889], ["Si", 1.0, 0.5, 0.3506], ["Si", 0.1667, 0.8333, 0.3506], ["Si", 0.0, 0.0, 0.3506], ["Si", 0.1667, 0.3333, 0.3506], ["Si", 0.3333, 0.6667, 0.3506], ["Si", 0.3333, 0.1667, 0.3506], ["Si", 0.5, 0.5, 0.3506], ["Si", 0.6667, 0.8333, 0.3506], ["Si", 0.5, 1.0, 0.3506], ["Si", 0.6667, 0.3333, 0.3506], ["Si", 0.8333, 0.6667, 0.3506], ["Si", 0.8333, 0.1667, 0.3506], ["C", 0.1667, 0.6667, 0.3379], ["C", 0.3333, 0.0, 0.3379], ["C", 0.1667, 0.1667, 0.3379], ["C", 0.3333, 0.5, 0.3379], ["C", 0.5, 0.8333, 0.3379], ["C", 0.5, 0.3333, 0.3379], ["C", 0.6667, 0.6667, 0.3379], ["C", 0.8333, 0.0, 0.3379], ["C", 0.6667, 0.1667, 0.3379], ["C", 0.8333, 0.5, 0.3379], ["C", 0.0, 0.8333, 0.3379], ["C", 0.0, 0.3333, 0.3379], ["H", 0.1667, 0.6667, 0.3162], ["H", 0.3333, 0.0, 0.3162], ["H", 0.1667, 0.1667, 0.3162], ["H", 0.3333, 0.5, 0.3162], ["H", 0.5, 0.8333, 0.3162], ["H", 0.5, 0.3333, 0.3162], ["H", 0.6667, 0.6667, 0.3162], ["H", 0.8333, 0.0, 0.3162], ["H", 0.6667, 0.1667, 0.3162], ["H", 0.8333, 0.5, 0.3162], ["H", 0.0, 0.8333, 0.3162], ["H", 0.0, 0.3333, 0.3162], ["Si", 0.0045, 0.5023, 0.9983], ["Si", 0.1715, 0.8337, 0.0087], ["Si", 0.0027, 0.0036, 0.9976], ["Si", 0.1662, 0.3308, 0.9994], ["Si", 0.3409, 0.6693, 0.0], ["Si", 0.3312, 0.1626, 0.9974], ["Si", 0.4988, 0.4962, 0.0082], ["Si", 0.669, 0.8336, 0.9975], ["Si", 0.5032, 0.0006, 0.9993], ["Si", 0.6688, 0.3383, 0.9958], ["Si", 0.8381, 0.6629, 0.9986], ["Si", 0.8338, 0.1722, 0.9982], ["C", 0.172, 0.6665, 0.0132], ["C", 0.3372, 0.0026, 0.0132], ["C", 0.168, 0.165, 0.0121], ["C", 0.333, 0.4997, 0.0135], ["C", 0.5053, 0.8349, 0.0126], ["C", 0.4975, 0.3281, 0.0122], ["C", 0.6696, 0.6657, 0.0115], ["C", 0.8348, 0.0001, 0.0111], ["C", 0.6663, 0.1699, 0.0118], ["C", 0.8369, 0.5001, 0.0121], ["C", 0.0019, 0.8343, 0.0119], ["C", 0.0028, 0.3359, 0.0123], ["Si", 0.1672, 0.6657, 0.0517], ["Si", 0.3349, 0.0016, 0.0516], ["Si", 0.1663, 0.1662, 0.0503], ["Si", 0.3324, 0.4997, 0.0518], ["Si", 0.5021, 0.8346, 0.0506], ["Si", 0.4995, 0.3312, 0.0511], ["Si", 0.6679, 0.6673, 0.0511], ["Si", 0.8335, 0.0009, 0.0498], ["Si", 0.6675, 0.1679, 0.0499], ["Si", 0.8337, 0.4988, 0.0501], ["Si", 0.9995, 0.8336, 0.0512], ["Si", 0.9994, 0.3331, 0.0503], ["C", 0.1667, 0.5, 0.0636], ["C", 0.3333, 0.8333, 0.0636], ["C", 0.1667, 1.0, 0.0636], ["C", 0.3333, 0.3333, 0.0636], ["C", 0.5, 0.6667, 0.0636], ["C", 0.5, 0.1667, 0.0636], ["C", 0.6667, 0.5, 0.0636], ["C", 0.8333, 0.8333, 0.0636], ["C", 0.6667, 1.0, 0.0636], ["C", 0.8333, 0.3333, 0.0636], ["C", 0.0, 0.6667, 0.0636], ["C", 0.0, 0.1667, 0.0636], ["Si", 0.1667, 0.5, 0.1019], ["Si", 0.3333, 0.8333, 0.1019], ["Si", 0.1667, 1.0, 0.1019], ["Si", 0.3333, 0.3333, 0.1019], ["Si", 0.5, 0.6667, 0.1019], ["Si", 0.5, 0.1667, 0.1019], ["Si", 0.6667, 0.5, 0.1019], ["Si", 0.8333, 0.8333, 0.1019], ["Si", 0.6667, 1.0, 0.1019], ["Si", 0.8333, 0.3333, 0.1019], ["Si", 0.0, 0.6667, 0.1019], ["Si", 0.0, 0.1667, 0.1019], ["C", 0.1667, 0.6667, 0.1146], ["C", 0.3333, 0.0, 0.1146], ["C", 0.1667, 0.1667, 0.1146], ["C", 0.3333, 0.5, 0.1146], ["C", 0.5, 0.8333, 0.1146], ["C", 0.5, 0.3333, 0.1146], ["C", 0.6667, 0.6667, 0.1146], ["C", 0.8333, 0.0, 0.1146], ["C", 0.6667, 0.1667, 0.1146], ["C", 0.8333, 0.5, 0.1146], ["C", 0.0, 0.8333, 0.1146], ["C", 0.0, 0.3333, 0.1146], ["Si", 0.1667, 0.6667, 0.1528], ["Si", 0.3333, 0.0, 0.1528], ["Si", 0.1667, 0.1667, 0.1528], ["Si", 0.3333, 0.5, 0.1528], ["Si", 0.5, 0.8333, 0.1528], ["Si", 0.5, 0.3333, 0.1528], ["Si", 0.6667, 0.6667, 0.1528], ["Si", 0.8333, 0.0, 0.1528], ["Si", 0.6667, 0.1667, 0.1528], ["Si", 0.8333, 0.5, 0.1528], ["Si", 0.0, 0.8333, 0.1528], ["Si", 0.0, 0.3333, 0.1528], ["C", 1.0, 0.5, 0.1654], ["C", 0.1667, 0.8333, 0.1654], ["C", 0.0, 0.0, 0.1654], ["C", 0.1667, 0.3333, 0.1654], ["C", 0.3333, 0.6667, 0.1654], ["C", 0.3333, 0.1667, 0.1654], ["C", 0.5, 0.5, 0.1654], ["C", 0.6667, 0.8333, 0.1654], ["C", 0.5, 1.0, 0.1654], ["C", 0.6667, 0.3333, 0.1654], ["C", 0.8333, 0.6667, 0.1654], ["C", 0.8333, 0.1667, 0.1654], ["Si", 1.0, 0.5, 0.2037], ["Si", 0.1667, 0.8333, 0.2037], ["Si", 0.0, 0.0, 0.2037], ["Si", 0.1667, 0.3333, 0.2037], ["Si", 0.3333, 0.6667, 0.2037], ["Si", 0.3333, 0.1667, 0.2037], ["Si", 0.5, 0.5, 0.2037], ["Si", 0.6667, 0.8333, 0.2037], ["Si", 0.5, 1.0, 0.2037], ["Si", 0.6667, 0.3333, 0.2037], ["Si", 0.8333, 0.6667, 0.2037], ["Si", 0.8333, 0.1667, 0.2037], ["C", 0.1667, 0.6667, 0.2165], ["C", 0.3333, 0.0, 0.2165], ["C", 0.1667, 0.1667, 0.2165], ["C", 0.3333, 0.5, 0.2165], ["C", 0.5, 0.8333, 0.2165], ["C", 0.5, 0.3333, 0.2165], ["C", 0.6667, 0.6667, 0.2165], ["C", 0.8333, 0.0, 0.2165], ["C", 0.6667, 0.1667, 0.2165], ["C", 0.8333, 0.5, 0.2165], ["C", 0.0, 0.8333, 0.2165], ["C", 0.0, 0.3333, 0.2165], ["H", 0.1667, 0.6667, 0.2381], ["H", 0.3333, 0.0, 0.2381], ["H", 0.1667, 0.1667, 0.2381], ["H", 0.3333, 0.5, 0.2381], ["H", 0.5, 0.8333, 0.2381], ["H", 0.5, 0.3333, 0.2381], ["H", 0.6667, 0.6667, 0.2381], ["H", 0.8333, 0.0, 0.2381], ["H", 0.6667, 0.1667, 0.2381], ["H", 0.8333, 0.5, 0.2381], ["H", 0.0, 0.8333, 0.2381], ["H", 0.0, 0.3333, 0.2381], ["N", 0.1628, 0.8218, 0.59], ["Ca", 0.4796, 0.7082, 0.6165], ["O", 0.3079, 0.7381, 0.908], ["O", 0.0304, 0.8576, 0.842], ["O", 0.9506, 0.7525, 0.7315], ["O", 0.8537, 0.5052, 0.8103], ["Si", 0.4091, 0.153, 0.8521], ["O", 0.6827, 0.3519, 0.5881], ["N", 0.0211, 0.3637, 0.6582], ["O", 0.3379, 0.4084, 0.9133], ["O", 0.6959, 0.3768, 0.738], ["O", 0.6426, 0.5904, 0.8538], ["O", 0.4129, 0.5928, 0.7595], ["Ca", 0.2005, 0.5041, 0.9379], ["Si", 0.1401, 0.6642, 0.8945], ["Ca", 0.0896, 0.1027, 0.8271], ["O", 0.7264, 0.3195, 0.651], ["O", 0.6862, 0.8588, 0.5894], ["Ca", 0.0638, 0.616, 0.7257], ["O", 0.0021, 0.5208, 0.5879], ["O", 0.1782, 0.3349, 0.9673], ["Ca", 0.0697, 0.8254, 0.9491], ["O", 0.5193, 0.8125, 0.7933], ["O", 0.4521, 0.9638, 0.5873], ["Ca", 0.2646, 0.0321, 0.6694], ["Ca", 0.8418, 0.3843, 0.7726], ["Ca", 0.9353, 0.7541, 0.7988], ["Si", 0.5693, 0.7176, 0.7733], ["Si", 0.3152, 0.8827, 0.6106], ["O", 0.5385, 0.2174, 0.8297], ["O", 0.0431, 0.9779, 0.6701], ["Ca", 0.4617, 0.9285, 0.8789], ["Ca", 0.8626, 0.6879, 0.8781], ["O", 0.0254, 0.9946, 0.7853], ["Ca", 0.4701, 0.6852, 0.7149], ["O", 0.6079, 0.9777, 0.6263], ["O", 0.739, 0.1414, 0.7722], ["Ca", 0.6305, 0.458, 0.8178], ["O", 0.7477, 0.6932, 0.6522], ["Ca", 0.6399, 0.1395, 0.7317], ["N", 0.6692, 0.6605, 0.7906], ["Ca", 0.0318, 0.4885, 0.8297], ["O", 0.029, 0.5291, 0.9662], ["Ca", 0.509, 0.417, 0.8849], ["O", 0.8333, 0.1824, 0.9661], ["O", 0.6393, 0.9614, 0.8486], ["Ca", 0.8207, 0.1247, 0.8756], ["Ca", 0.8649, 0.0276, 0.7603], ["O", 0.0102, 0.9999, 0.9646], ["Ca", 0.1908, 0.6111, 0.6669], ["O", 0.2105, 0.8222, 0.6918], ["Ca", 0.1926, 0.1958, 0.936], ["Si", 0.7498, 0.0049, 0.6094], ["O", 0.2313, 0.5577, 0.71], ["Ca", 0.6371, 0.9632, 0.6692], ["O", 0.5129, 0.5158, 0.5903], ["O", 0.3248, 0.6559, 0.5859], ["O", 0.2818, 0.8686, 0.7434], ["O", 0.5076, 0.6946, 0.6661], ["Ca", 0.8362, 0.0315, 0.9382], ["Si", 0.8673, 0.3466, 0.6709], ["O", 0.0798, 0.5063, 0.765], ["O", 0.0549, 0.1562, 0.7298], ["Ca", 0.7169, 0.5088, 0.6223], ["Ca", 0.1579, 0.3379, 0.8807], ["O", 0.3425, 0.0186, 0.6302], ["Ca", 0.5415, 0.1619, 0.9364], ["O", 0.8483, 0.6745, 0.966], ["O", 0.3287, 0.1453, 0.9649], ["O", 0.1705, 0.3347, 0.5889], ["O", 0.3459, 0.6618, 0.9679], ["Si", 0.1643, 0.8205, 0.8397], ["Ca", 0.0035, 0.1636, 0.684], ["O", 0.8609, 0.037, 0.6339], ["O", 0.6636, 0.8107, 0.7463], ["Ca", 0.6208, 0.5498, 0.9469], ["O", 0.8971, 0.4934, 0.6888], ["Ca", 0.6115, 0.7519, 0.8315], ["O", 0.9823, 0.6644, 0.6327], ["O", 0.5054, 0.4416, 0.6513], ["O", 0.3603, 0.1792, 0.5875], ["O", 0.8078, 0.1467, 0.5888], ["Ca", 0.3398, 0.3275, 0.6131], ["Ca", 0.5689, 0.1659, 0.615], ["Ca", 0.5974, 0.0493, 0.8102], ["O", 0.6142, 0.5716, 0.6989], ["O", 0.0117, 0.2638, 0.8435], ["Ca", 0.6308, 0.3643, 0.6942], ["O", 0.8674, 0.6722, 0.5879], ["Ca", 0.7213, 0.6089, 0.7421], ["O", 0.1645, 0.7688, 0.8085], ["Ca", 0.9558, 0.8936, 0.6267], ["Si", 0.0137, 0.6698, 0.6011], ["O", 0.4698, 0.1649, 0.8831], ["Ca", 0.9967, 0.3318, 0.6133], ["Ca", 0.8712, 0.4873, 0.9323], ["O", 0.996, 0.0046, 0.5881], ["O", 0.6657, 0.8196, 0.9646], ["O", 0.7849, 0.1942, 0.6912], ["Ca", 0.2831, 0.7193, 0.7764], ["O", 0.4926, 0.9084, 0.7074], ["N", 0.1568, 0.6897, 0.8599], ["Ca", 0.938, 0.7394, 0.6833], ["O", 0.7057, 0.5248, 0.9093], ["O", 0.6414, 0.0205, 0.9113], ["Ca", 0.1195, 0.9816, 0.7436], ["O", 0.4836, 0.9887, 0.967], ["Si", 0.3458, 0.9173, 0.7129], ["Ca", 0.4903, 0.831, 0.9392], ["O", 0.0665, 0.484, 0.8999], ["O", 0.3202, 0.9754, 0.8452], ["O", 0.001, 0.1438, 0.9046], ["N", 0.0354, 0.72, 0.9101], ["O", 0.3092, 0.7634, 0.6316], ["N", 0.6595, 0.3603, 0.9628], ["Ca", 0.1892, 0.402, 0.7431], ["O", 0.3088, 0.2289, 0.8506], ["Si", 0.5899, 0.5999, 0.6669], ["O", 0.4037, 0.0926, 0.7081]]}, "structure_after_r2scan": {"lattice_angstrom": [[9.228, 5.328, 0.0], [-9.228, 5.328, 0.0], [0.0, 0.0, 49.434]], "sites_fractional": [["Si", 0.0014, 0.5032, 0.5535], ["Si", 0.1682, 0.8344, 0.5544], ["Si", 0.0051, 0.0034, 0.5552], ["Si", 0.169, 0.3331, 0.5555], ["Si", 0.3323, 0.6627, 0.5542], ["Si", 0.3389, 0.1695, 0.5552], ["Si", 0.5018, 0.5023, 0.5563], ["Si", 0.6728, 0.839, 0.5545], ["Si", 0.4889, 0.9908, 0.5543], ["Si", 0.668, 0.3383, 0.5548], ["Si", 0.8396, 0.6697, 0.5536], ["Si", 0.8261, 0.1626, 0.5535], ["C", 0.1675, 0.6675, 0.5412], ["C", 0.3312, 0.9996, 0.5414], ["C", 0.1705, 0.1687, 0.5421], ["C", 0.3346, 0.4984, 0.5418], ["C", 0.5023, 0.8324, 0.542], ["C", 0.5029, 0.3378, 0.5419], ["C", 0.6704, 0.6698, 0.5435], ["C", 0.836, 0.0026, 0.5415], ["C", 0.6599, 0.164, 0.5427], ["C", 0.8353, 0.5017, 0.5411], ["C", 0.0027, 0.8353, 0.5415], ["C", 0.9976, 0.3323, 0.5434], ["Si", 0.1665, 0.6668, 0.5033], ["Si", 0.3324, 0.9998, 0.5034], ["Si", 0.1679, 0.1673, 0.504], ["Si", 0.3337, 0.4989, 0.5038], ["Si", 0.5007, 0.8333, 0.5036], ["Si", 0.5, 0.3344, 0.5039], ["Si", 0.667, 0.667, 0.504], ["Si", 0.8337, 0.0003, 0.5034], ["Si", 0.6644, 0.1657, 0.5038], ["Si", 0.8336, 0.5004, 0.5032], ["Si", 0.001, 0.8339, 0.5035], ["Si", 0.9997, 0.3331, 0.5039], ["C", 0.1667, 0.5, 0.4908], ["C", 0.3333, 0.8333, 0.4908], ["C", 0.1667, 1.0, 0.4908], ["C", 0.3333, 0.3333, 0.4908], ["C", 0.5, 0.6667, 0.4908], ["C", 0.5, 0.1667, 0.4908], ["C", 0.6667, 0.5, 0.4908], ["C", 0.8333, 0.8333, 0.4908], ["C", 0.6667, 1.0, 0.4908], ["C", 0.8333, 0.3333, 0.4908], ["C", 0.0, 0.6667, 0.4908], ["C", 0.0, 0.1667, 0.4908], ["Si", 0.1667, 0.5, 0.4525], ["Si", 0.3333, 0.8333, 0.4525], ["Si", 0.1667, 1.0, 0.4525], ["Si", 0.3333, 0.3333, 0.4525], ["Si", 0.5, 0.6667, 0.4525], ["Si", 0.5, 0.1667, 0.4525], ["Si", 0.6667, 0.5, 0.4525], ["Si", 0.8333, 0.8333, 0.4525], ["Si", 0.6667, 1.0, 0.4525], ["Si", 0.8333, 0.3333, 0.4525], ["Si", 0.0, 0.6667, 0.4525], ["Si", 0.0, 0.1667, 0.4525], ["C", 0.1667, 0.6667, 0.4397], ["C", 0.3333, 0.0, 0.4397], ["C", 0.1667, 0.1667, 0.4397], ["C", 0.3333, 0.5, 0.4397], ["C", 0.5, 0.8333, 0.4397], ["C", 0.5, 0.3333, 0.4397], ["C", 0.6667, 0.6667, 0.4397], ["C", 0.8333, 0.0, 0.4397], ["C", 0.6667, 0.1667, 0.4397], ["C", 0.8333, 0.5, 0.4397], ["C", 0.0, 0.8333, 0.4397], ["C", 0.0, 0.3333, 0.4397], ["Si", 0.1667, 0.6667, 0.4015], ["Si", 0.3333, 0.0, 0.4015], ["Si", 0.1667, 0.1667, 0.4015], ["Si", 0.3333, 0.5, 0.4015], ["Si", 0.5, 0.8333, 0.4015], ["Si", 0.5, 0.3333, 0.4015], ["Si", 0.6667, 0.6667, 0.4015], ["Si", 0.8333, 0.0, 0.4015], ["Si", 0.6667, 0.1667, 0.4015], ["Si", 0.8333, 0.5, 0.4015], ["Si", 0.0, 0.8333, 0.4015], ["Si", 0.0, 0.3333, 0.4015], ["C", 1.0, 0.5, 0.3889], ["C", 0.1667, 0.8333, 0.3889], ["C", 0.0, 0.0, 0.3889], ["C", 0.1667, 0.3333, 0.3889], ["C", 0.3333, 0.6667, 0.3889], ["C", 0.3333, 0.1667, 0.3889], ["C", 0.5, 0.5, 0.3889], ["C", 0.6667, 0.8333, 0.3889], ["C", 0.5, 1.0, 0.3889], ["C", 0.6667, 0.3333, 0.3889], ["C", 0.8333, 0.6667, 0.3889], ["C", 0.8333, 0.1667, 0.3889], ["Si", 1.0, 0.5, 0.3506], ["Si", 0.1667, 0.8333, 0.3506], ["Si", 0.0, 0.0, 0.3506], ["Si", 0.1667, 0.3333, 0.3506], ["Si", 0.3333, 0.6667, 0.3506], ["Si", 0.3333, 0.1667, 0.3506], ["Si", 0.5, 0.5, 0.3506], ["Si", 0.6667, 0.8333, 0.3506], ["Si", 0.5, 1.0, 0.3506], ["Si", 0.6667, 0.3333, 0.3506], ["Si", 0.8333, 0.6667, 0.3506], ["Si", 0.8333, 0.1667, 0.3506], ["C", 0.1667, 0.6667, 0.3379], ["C", 0.3333, 0.0, 0.3379], ["C", 0.1667, 0.1667, 0.3379], ["C", 0.3333, 0.5, 0.3379], ["C", 0.5, 0.8333, 0.3379], ["C", 0.5, 0.3333, 0.3379], ["C", 0.6667, 0.6667, 0.3379], ["C", 0.8333, 0.0, 0.3379], ["C", 0.6667, 0.1667, 0.3379], ["C", 0.8333, 0.5, 0.3379], ["C", 0.0, 0.8333, 0.3379], ["C", 0.0, 0.3333, 0.3379], ["H", 0.1667, 0.6667, 0.3162], ["H", 0.3333, 0.0, 0.3162], ["H", 0.1667, 0.1667, 0.3162], ["H", 0.3333, 0.5, 0.3162], ["H", 0.5, 0.8333, 0.3162], ["H", 0.5, 0.3333, 0.3162], ["H", 0.6667, 0.6667, 0.3162], ["H", 0.8333, 0.0, 0.3162], ["H", 0.6667, 0.1667, 0.3162], ["H", 0.8333, 0.5, 0.3162], ["H", 0.0, 0.8333, 0.3162], ["H", 0.0, 0.3333, 0.3162], ["Si", 0.0014, 0.5021, 0.9984], ["Si", 0.1695, 0.833, 0.0087], ["Si", 0.9996, 0.0015, 0.9975], ["Si", 0.1641, 0.3297, 0.9994], ["Si", 0.3376, 0.6675, 0.0], ["Si", 0.3288, 0.1622, 0.9973], ["Si", 0.4966, 0.4959, 0.0081], ["Si", 0.6649, 0.832, 0.9975], ["Si", 0.5005, 0.9985, 0.9992], ["Si", 0.6663, 0.3356, 0.9962], ["Si", 0.8326, 0.6602, 0.9989], ["Si", 0.8323, 0.1714, 0.9978], ["C", 0.1694, 0.6658, 0.0132], ["C", 0.3351, 0.0018, 0.0129], ["C", 0.1654, 0.1638, 0.0119], ["C", 0.3308, 0.4983, 0.0134], ["C", 0.502, 0.8332, 0.0125], ["C", 0.4958, 0.3281, 0.0121], ["C", 0.6669, 0.6655, 0.0119], ["C", 0.8324, 0.9992, 0.0108], ["C", 0.6647, 0.1676, 0.0116], ["C", 0.834, 0.4985, 0.0122], ["C", 0.9993, 0.8324, 0.0117], ["C", 0.0008, 0.3354, 0.0121], ["Si", 0.167, 0.6658, 0.0517], ["Si", 0.3344, 0.0014, 0.0515], ["Si", 0.1658, 0.1659, 0.0501], ["Si", 0.3322, 0.4994, 0.0517], ["Si", 0.5016, 0.8343, 0.0504], ["Si", 0.4988, 0.3313, 0.051], ["Si", 0.6671, 0.6668, 0.0512], ["Si", 0.833, 0.0008, 0.0495], ["Si", 0.6672, 0.1673, 0.0497], ["Si", 0.8331, 0.4983, 0.0501], ["Si", 0.9993, 0.8332, 0.0512], ["Si", 0.9989, 0.333, 0.0501], ["C", 0.1667, 0.5, 0.0636], ["C", 0.3333, 0.8333, 0.0636], ["C", 0.1667, 1.0, 0.0636], ["C", 0.3333, 0.3333, 0.0636], ["C", 0.5, 0.6667, 0.0636], ["C", 0.5, 0.1667, 0.0636], ["C", 0.6667, 0.5, 0.0636], ["C", 0.8333, 0.8333, 0.0636], ["C", 0.6667, 1.0, 0.0636], ["C", 0.8333, 0.3333, 0.0636], ["C", 0.0, 0.6667, 0.0636], ["C", 0.0, 0.1667, 0.0636], ["Si", 0.1667, 0.5, 0.1019], ["Si", 0.3333, 0.8333, 0.1019], ["Si", 0.1667, 1.0, 0.1019], ["Si", 0.3333, 0.3333, 0.1019], ["Si", 0.5, 0.6667, 0.1019], ["Si", 0.5, 0.1667, 0.1019], ["Si", 0.6667, 0.5, 0.1019], ["Si", 0.8333, 0.8333, 0.1019], ["Si", 0.6667, 1.0, 0.1019], ["Si", 0.8333, 0.3333, 0.1019], ["Si", 0.0, 0.6667, 0.1019], ["Si", 0.0, 0.1667, 0.1019], ["C", 0.1667, 0.6667, 0.1146], ["C", 0.3333, 0.0, 0.1146], ["C", 0.1667, 0.1667, 0.1146], ["C", 0.3333, 0.5, 0.1146], ["C", 0.5, 0.8333, 0.1146], ["C", 0.5, 0.3333, 0.1146], ["C", 0.6667, 0.6667, 0.1146], ["C", 0.8333, 0.0, 0.1146], ["C", 0.6667, 0.1667, 0.1146], ["C", 0.8333, 0.5, 0.1146], ["C", 0.0, 0.8333, 0.1146], ["C", 0.0, 0.3333, 0.1146], ["Si", 0.1667, 0.6667, 0.1528], ["Si", 0.3333, 0.0, 0.1528], ["Si", 0.1667, 0.1667, 0.1528], ["Si", 0.3333, 0.5, 0.1528], ["Si", 0.5, 0.8333, 0.1528], ["Si", 0.5, 0.3333, 0.1528], ["Si", 0.6667, 0.6667, 0.1528], ["Si", 0.8333, 0.0, 0.1528], ["Si", 0.6667, 0.1667, 0.1528], ["Si", 0.8333, 0.5, 0.1528], ["Si", 0.0, 0.8333, 0.1528], ["Si", 0.0, 0.3333, 0.1528], ["C", 1.0, 0.5, 0.1654], ["C", 0.1667, 0.8333, 0.1654], ["C", 0.0, 0.0, 0.1654], ["C", 0.1667, 0.3333, 0.1654], ["C", 0.3333, 0.6667, 0.1654], ["C", 0.3333, 0.1667, 0.1654], ["C", 0.5, 0.5, 0.1654], ["C", 0.6667, 0.8333, 0.1654], ["C", 0.5, 1.0, 0.1654], ["C", 0.6667, 0.3333, 0.1654], ["C", 0.8333, 0.6667, 0.1654], ["C", 0.8333, 0.1667, 0.1654], ["Si", 1.0, 0.5, 0.2037], ["Si", 0.1667, 0.8333, 0.2037], ["Si", 0.0, 0.0, 0.2037], ["Si", 0.1667, 0.3333, 0.2037], ["Si", 0.3333, 0.6667, 0.2037], ["Si", 0.3333, 0.1667, 0.2037], ["Si", 0.5, 0.5, 0.2037], ["Si", 0.6667, 0.8333, 0.2037], ["Si", 0.5, 1.0, 0.2037], ["Si", 0.6667, 0.3333, 0.2037], ["Si", 0.8333, 0.6667, 0.2037], ["Si", 0.8333, 0.1667, 0.2037], ["C", 0.1667, 0.6667, 0.2165], ["C", 0.3333, 0.0, 0.2165], ["C", 0.1667, 0.1667, 0.2165], ["C", 0.3333, 0.5, 0.2165], ["C", 0.5, 0.8333, 0.2165], ["C", 0.5, 0.3333, 0.2165], ["C", 0.6667, 0.6667, 0.2165], ["C", 0.8333, 0.0, 0.2165], ["C", 0.6667, 0.1667, 0.2165], ["C", 0.8333, 0.5, 0.2165], ["C", 0.0, 0.8333, 0.2165], ["C", 0.0, 0.3333, 0.2165], ["H", 0.1667, 0.6667, 0.2381], ["H", 0.3333, 0.0, 0.2381], ["H", 0.1667, 0.1667, 0.2381], ["H", 0.3333, 0.5, 0.2381], ["H", 0.5, 0.8333, 0.2381], ["H", 0.5, 0.3333, 0.2381], ["H", 0.6667, 0.6667, 0.2381], ["H", 0.8333, 0.0, 0.2381], ["H", 0.6667, 0.1667, 0.2381], ["H", 0.8333, 0.5, 0.2381], ["H", 0.0, 0.8333, 0.2381], ["H", 0.0, 0.3333, 0.2381], ["N", 0.1624, 0.8188, 0.5907], ["Ca", 0.4842, 0.6997, 0.6157], ["O", 0.2868, 0.7272, 0.9067], ["O", 0.9948, 0.8348, 0.841], ["O", 0.9138, 0.7413, 0.73], ["O", 0.8152, 0.4814, 0.8099], ["Si", 0.3722, 0.1268, 0.8498], ["O", 0.6815, 0.3528, 0.5873], ["N", 0.9849, 0.3474, 0.658], ["O", 0.3126, 0.391, 0.9118], ["O", 0.667, 0.3674, 0.737], ["O", 0.6143, 0.5675, 0.8539], ["O", 0.3696, 0.5656, 0.7589], ["Ca", 0.1917, 0.4979, 0.938], ["Si", 0.1142, 0.6466, 0.8948], ["Ca", 0.0508, 0.0794, 0.8265], ["O", 0.7044, 0.3296, 0.6482], ["O", 0.69, 0.8594, 0.5893], ["Ca", 0.0223, 0.6, 0.7251], ["O", 0.0002, 0.5184, 0.5879], ["O", 0.1759, 0.333, 0.9672], ["Ca", 0.0546, 0.807, 0.9494], ["O", 0.4754, 0.7814, 0.7938], ["O", 0.453, 0.9625, 0.5877], ["Ca", 0.2379, 0.0289, 0.6693], ["Ca", 0.8009, 0.3599, 0.7722], ["Ca", 0.8976, 0.7307, 0.7986], ["Si", 0.5253, 0.6876, 0.7736], ["Si", 0.3159, 0.8788, 0.6107], ["O", 0.497, 0.1861, 0.8265], ["O", 0.0166, 0.9646, 0.6681], ["Ca", 0.4395, 0.9203, 0.8787], ["Ca", 0.839, 0.6518, 0.8769], ["O", 0.981, 0.9708, 0.7848], ["Ca", 0.4355, 0.6711, 0.7146], ["O", 0.619, 0.9782, 0.6275], ["O", 0.6948, 0.1176, 0.771], ["Ca", 0.5919, 0.4318, 0.8174], ["O", 0.7204, 0.693, 0.6489], ["Ca", 0.6026, 0.1256, 0.73], ["N", 0.6278, 0.6322, 0.7903], ["Ca", 0.9959, 0.4667, 0.8285], ["O", 0.025, 0.5332, 0.9663], ["Ca", 0.4818, 0.392, 0.8844], ["O", 0.834, 0.1831, 0.9657], ["O", 0.6116, 0.9408, 0.8481], ["Ca", 0.7938, 0.1028, 0.8752], ["Ca", 0.819, 0.0033, 0.7595], ["O", 0.0035, 0.9936, 0.9645], ["Ca", 0.1454, 0.5945, 0.6661], ["O", 0.182, 0.8132, 0.6901], ["Ca", 0.1766, 0.1851, 0.9364], ["Si", 0.7543, 0.0078, 0.6089], ["O", 0.1959, 0.5507, 0.709], ["Ca", 0.4924, 0.9145, 0.664], ["O", 0.509, 0.5116, 0.5898], ["O", 0.3284, 0.6608, 0.5861], ["O", 0.2262, 0.8418, 0.7435], ["O", 0.4809, 0.6883, 0.6664], ["Ca", 0.8225, 0.0219, 0.9387], ["Si", 0.8344, 0.3414, 0.6693], ["O", 0.0366, 0.4824, 0.7632], ["O", 0.0012, 0.1305, 0.7279], ["Ca", 0.6996, 0.5077, 0.6202], ["Ca", 0.1289, 0.321, 0.8806], ["O", 0.3539, 0.0115, 0.6331], ["Ca", 0.5265, 0.1585, 0.9373], ["O", 0.8356, 0.6685, 0.9663], ["O", 0.3247, 0.1445, 0.9646], ["O", 0.168, 0.3343, 0.5884], ["O", 0.3383, 0.657, 0.9678], ["Si", 0.1262, 0.7939, 0.8394], ["Ca", 0.9366, 0.1258, 0.6793], ["O", 0.8861, 0.0601, 0.6295], ["O", 0.6203, 0.7843, 0.7469], ["Ca", 0.6164, 0.5355, 0.9464], ["O", 0.8727, 0.4937, 0.6867], ["Ca", 0.5806, 0.7288, 0.8318], ["O", 0.9773, 0.661, 0.6329], ["O", 0.4807, 0.4416, 0.6502], ["O", 0.3599, 0.1737, 0.5876], ["O", 0.7984, 0.145, 0.5877], ["Ca", 0.3309, 0.32, 0.6124], ["Ca", 0.5737, 0.167, 0.6139], ["Ca", 0.5593, 0.0205, 0.8093], ["O", 0.6035, 0.5729, 0.697], ["O", 0.9791, 0.2446, 0.8433], ["Ca", 0.6115, 0.36, 0.6928], ["O", 0.8668, 0.6714, 0.5877], ["Ca", 0.6872, 0.5951, 0.7416], ["O", 0.1235, 0.7366, 0.8086], ["Ca", 0.9401, 0.883, 0.6247], ["Si", 0.0105, 0.6662, 0.6013], ["O", 0.4395, 0.1459, 0.8804], ["Ca", 0.9883, 0.3189, 0.6132], ["Ca", 0.8594, 0.4645, 0.9326], ["O", 0.002, 0.0013, 0.5872], ["O", 0.6567, 0.817, 0.9646], ["O", 0.7314, 0.1976, 0.6897], ["Ca", 0.241, 0.692, 0.7755], ["O", 0.4494, 0.8912, 0.71], ["N", 0.1075, 0.6596, 0.8601], ["Ca", 0.9021, 0.7314, 0.6828], ["O", 0.681, 0.486, 0.9086], ["O", 0.6221, 0.0122, 0.9108], ["Ca", 0.0774, 0.9674, 0.7429], ["O", 0.4798, 0.9852, 0.9668], ["Si", 0.3017, 0.8995, 0.7143], ["Ca", 0.4774, 0.8243, 0.9389], ["O", 0.0474, 0.4684, 0.9014], ["O", 0.2837, 0.9469, 0.8447], ["O", 0.9779, 0.1268, 0.9043], ["N", 0.0086, 0.6995, 0.9108], ["O", 0.3137, 0.7619, 0.6325], ["N", 0.6542, 0.3528, 0.9631], ["Ca", 0.1423, 0.3794, 0.7397], ["O", 0.2736, 0.204, 0.8478], ["Si", 0.5685, 0.599, 0.6658], ["O", 0.3589, 0.0748, 0.7099]]}, "definitions": "The barrier for holes is the channel's valence edge less the insulator's, and that for electrons is the insulator's conduction edge less the channel's. By our own rule, the glass's valence edge passes over one filled level for every 20 anions, which in oxides usually puts it 0.2 to 0.7 eV under the highest, and with nitrogen can put it further. Its conduction edge passes over up to as many empty levels that are spread over fewer than ten atoms.", "notes_on_the_results": {"known_limit": "Against 12 measured cases on GaN and SiC, ten of this method's conduction edges were within about 0.8 eV, as often high as low. MgO's was about 3 eV too low, and that of an oxide of Al and Ti 1.5 eV too high. So a change in the barrier for electrons between insulators was no better than predicting none. "}, "run_times": ["r²SCAN and HSE06 on the channel's crystal (8 atoms): 8 s on 16 vCPUs (Intel Xeon).", "melt, quench and vibrations of the glass with PET-MAD, 6 runs (116 atoms): 1,900 to 2,046 s each on 4 vCPUs (AMD EPYC).", "r²SCAN relaxation of the glass in the DFT code, 6 runs (116 atoms): 122 to 689 s each on 16 vCPUs (AMD EPYC, Intel Xeon).", "levels of the glass in the DFT code, once with HSE06 and twice with dielectric-dependent PBE0, 6 runs (116 atoms): 315 to 653 s each on 16 vCPUs (AMD EPYC, Intel Xeon).", "melt and quench of the insulator on the channel with PET-MAD, 10 runs (287 atoms): 526 to 1,738 s each on 16 vCPUs (AMD EPYC, Intel Xeon).", "r²SCAN relaxation of the stack in the DFT code, 10 runs (383 atoms): 188 to 873 s each on 16 vCPUs (AMD EPYC, Intel Xeon)."]}